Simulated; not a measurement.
{"formula": "Zn3InAlO6", "space_group": "R3m", "property": "relaxed structure and formation energy", "method": {"name": "r²SCAN", "program": "dft", "known_error": "On oxides and halides in our tests, it missed measured formation enthalpies by 0.07 eV per atom and volumes by 1% on average. Its competing phases and elements may have used any of our builds. Put on one zero, their energies agreed within 0.13 meV per atom in nine of ten, but about one magnetic run in fifty ended in another state."}, "notes": ["A learned potential took the relaxation's first steps, and DFT finished it. No distortion of lower symmetry was looked for, except any that an order of spins or orbitals brings, so the crystal may be unstable against one.", "The hull is built from a list of measured and predicted phases of these elements, in the same method. Most of those were relaxed by a learned potential and then loosely by DFT, which in a few left the potential's cell as it was.", "A label such as Zn1 counts that element's sites, in the structure's order.", "Our list of phases has no other structure of this formula, so none was compared.", "The gap of an oxide of Zn, Cd, In or tetravalent Sn in r²SCAN is often half the real one."], "structure": {"cell": {"a": 3.249, "c": 41.285}, "sites": [["Zn", "3a", 0, 0, 0], ["Zn", "3a", 0, 0, 0.1222], ["Zn", "3a", 0, 0, 0.5184], ["In", "3a", 0, 0, 0.2592], ["Al", "3a", 0, 0, 0.3944], ["O", "3a", 0, 0, 0.0612], ["O", "3a", 0, 0, 0.1699], ["O", "3a", 0, 0, 0.349], ["O", "3a", 0, 0, 0.44], ["O", "3a", 0, 0, 0.5659], ["O", "3a", 0, 0, 0.9527]], "relaxed_in": "r²SCAN", "before_relaxation": {"source": "a calculated one, made by putting other elements into a structure from the Materials Project or the Crystallography Open Database and relaxing it with the learned potential PET-OMat", "space_group": "R3m", "cell": {"a": 3.302, "c": 41.731}, "sites": [["Zn", "3a", 0, 0, 0], ["Zn", "3a", 0, 0, 0.1218], ["Zn", "3a", 0, 0, 0.5185], ["In", "3a", 0, 0, 0.2593], ["Al", "3a", 0, 0, 0.3942], ["O", "3a", 0, 0, 0.061], ["O", "3a", 0, 0, 0.1697], ["O", "3a", 0, 0, 0.349], ["O", "3a", 0, 0, 0.4395], ["O", "3a", 0, 0, 0.5661], ["O", "3a", 0, 0, 0.9526]]}}, "values": {"formation_energy_eV_per_atom": -2.053, "energy_above_hull_meV_per_atom": 33, "cohesive_energy_eV_per_atom": 4.55, "band_gap_eV": 1.87, "gap_is_direct": true, "least_direct_gap_eV": 1.87, "density_g_per_cm3": 5.73, "volume_Å3_per_atom": 11.43, "magnetic_order": "none", "dimensions_of_bonding": 3, "is_polar": true, "nearest_neighbours_Å": {"Al–O": 1.88, "Zn–O": 1.95, "In–O": 2.17}, "neighbours": {"Zn1 and Zn2": "5 O (4 at 1.95 to 1.98 and 1 at 2.52 to 2.53 Å) [distorted ZnO₅ trigonal bipyramid]", "Zn3": "4 O (1 at 1.96 and 3 at 1.98 Å) [ZnO₄ tetrahedron]", "In": "6 O (3 at 2.17 and 3 at 2.18 Å) [InO₆ octahedron, angles 83 to 97°]", "Al": "5 O at 1.88 Å [AlO₅ trigonal bipyramid]", "O1": "3 Al at 1.88 Å and 2 Zn at 2.52 and 2.53 Å", "O2": "4 Zn (1 at 1.97 and 3 at 1.98 Å)", "O3 and O4": "1 Al at 1.88 Å and 3 Zn at 1.98 Å", "O5 and O6": "1 Zn at 1.95 to 1.96 Å and 3 In at 2.17 to 2.18 Å"}, "shortest_distances_of_other_pairs_Å": {"Zn–Al": 3.14, "Zn–Zn": 3.2, "In–In": 3.25, "Al–Al": 3.25, "Zn–In": 3.59}, "lowest_mixture_of_other_formulas": [{"formula": "ZnO", "space_group": "P6_3mc", "share_of_atoms": 0.455, "formation_energy_eV_per_atom": -1.636, "structure_is_from": "the Materials Project"}, {"formula": "ZnAl2O4", "space_group": "Fd-3m", "share_of_atoms": 0.318, "formation_energy_eV_per_atom": -2.897, "structure_is_from": "the Materials Project"}, {"formula": "In2O3", "space_group": "Ia-3", "share_of_atoms": 0.227, "formation_energy_eV_per_atom": -1.851, "structure_is_from": "the Materials Project"}], "energy_above_that_mixture_meV_per_atom": 33}, "notes_on_the_results": {"notes": ["Through its 5 O, Zn1 shares edges with 3 Al, and corners with 7 Zn (Zn–O–Zn 110 to 180°) and 3 In. Through its 5 O, Zn2 shares edges with 3 Al, and corners with 10 Zn (Zn–O–Zn 109 to 180°). Through its 4 O, Zn3 shares corners with 9 Zn (Zn–O–Zn 109 to 110°) and 3 In. Through its 6 O, In shares edges with 6 In, and corners with 6 Zn. Through its 5 O, Al shares edges with 6 Zn, and corners with 6 Al (Al–O–Al 120°).", "The formation energy is relative to hcp Zn, tetragonal In, fcc Al and O₂ molecules.", "No moments survive from a start with parallel spins.", "The band gap is direct, at Γ. The valence bands are as high at the zone-boundary point k = (0, 0, 1.5), to within 0.01 eV. Here k is in the reciprocal axes of the conventional cell."]}, "run_times": {"relaxation_and_ground_state": ["The learned potential PET-MAD, first guess at the structure, which DFT may not use (11 atoms): 18 s on 4 vCPUs (AMD EPYC).", "r²SCAN single point, 2 runs (11 atoms): 10 s (361 k-points) and 11 s (100 k-points, spin-polarised) on 4 vCPUs.", "r²SCAN relaxation (11 atoms, 100 k-points, 4 steps): 7 s on 4 vCPUs (Intel Xeon 6975P-C).", "r²SCAN single point with band energies, 2 runs (11 atoms, 100 k-points): 7 s (bands at 7 k-points) and 8 s (bands at 63 k-points) on 4 vCPUs.", "Together these used 4.1 vCPU-minutes."]}}